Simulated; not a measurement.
{"material": "amorphous Zn₀.₉Y₀.₁O₀.₆₄N₀.₂₇ on GaN", "family": "amorphous insulators on GaN and silicon carbide", "design": {"channel": "GaN", "host": "Zn", "guest": "Y", "share": 0.1, "nitrogen": 0.3}, "what": "one periodic stack of amorphous Zn₀.₉Y₀.₁O₀.₆₄N₀.₂₇ and GaN(0001), with two interfaces", "formula": "Ga120Y8Zn71H18N144O56", "method": "Quenched from the melt with the learned potential PET-MAD, and partly relaxed in r²SCAN with the channel's inner planes held. The barriers use this stack's line-up, HSE06 edges for the channel, and dielectric-dependent PBE0 edges for the vibrating glass. The channel is two mirrored halves, whose backs are capped with hydrogen and face each other across a gap.", "check_against_measurements": {"summary": "Barriers for holes were compared with 18 photoemission values from three groups, mostly of simple oxides on GaN. A change of insulator within one group's values was 0.63 eV off, against 1.03 eV for predicting no change, but among the metal oxides alone it was hardly better than predicting no change. Barriers for electrons failed the same check (1.6 eV off, no better than no change), and oxynitrides, the interface's own dipole and the other properties are unchecked.", "properties": {"barrier for holes": {"bar": "missed, with an error in a change of 0.63 eV, where 0.5 was allowed and predicting no change gives 1.03", "least_change_taken_as_resolved": "0.65 eV"}}, "failed": {"barrier for electrons": "an error in a change of 1.63 eV, against a bar of 0.50 and 1.60 for predicting no change"}}, "known_limit": "Against 12 measured cases on GaN and SiC, ten of this method's conduction edges were within about 0.8 eV, as often high as low. MgO's was about 3 eV too low, and that of an oxide of Al and Ti 1.5 eV too high. So a change in the barrier for electrons between insulators was no better than predicting none.", "caveats": ["By our own rule, a cell is partly crystallised if its cations' strongest Bragg peak is over half a perfect crystal's. Glassy ones have 0.15 to 0.4 of it, and some lie between.", "The hybrid's gaps of these glasses can miss those of real films by about 2 eV either way. Silica's is 9.9 eV against a measured 8.9 (Afanas'ev and Stesmans, 2000), and MgO's barriers on GaN are 2.3 eV for holes and 0.1 for electrons, against a measured 1.2 and 2.8 (Supardan and colleagues, 2019)."], "against_photoemission": "This very pair wasn't compared. In the check's ZnO on GaN, the barrier for holes is 0.71 eV below one group's measured value. Nitrogen moves the valence edge, and this design may miss by another amount.", "quench_ps": 14.4, "partly_crystallised": false, "strongest_bragg_peak_of_the_cations": 0.176, "barriers_ev": {"electrons": -1.207, "holes": 0.301}, "r2scan_gap_at_one_k_point_ev": 0.768, "largest_force_left_ev_angstrom": 0.113, "structure_from_learned_potential": {"lattice_angstrom": [[9.567, 5.524, 0.0], [-9.567, 5.524, 0.0], [0.0, 0.0, 49.812]], "sites_fractional": [["Ga", 0.9981, 0.4989, 0.5619], ["Ga", 0.168, 0.8386, 0.5662], ["Ga", 0.004, 0.0036, 0.5622], ["Ga", 0.1688, 0.3338, 0.5613], ["Ga", 0.3289, 0.6613, 0.5622], ["Ga", 0.337, 0.167, 0.5627], ["Ga", 0.5011, 0.4986, 0.5643], ["Ga", 0.6662, 0.8319, 0.5614], ["Ga", 0.5038, 0.9987, 0.5647], ["Ga", 0.6686, 0.33, 0.5661], ["Ga", 0.8327, 0.667, 0.5648], ["Ga", 0.8295, 0.1616, 0.5628], ["N", 0.1655, 0.6691, 0.5509], ["N", 0.3349, 0.9987, 0.551], ["N", 0.1704, 0.1677, 0.5498], ["N", 0.3354, 0.4997, 0.5498], ["N", 0.4971, 0.8295, 0.5503], ["N", 0.504, 0.3335, 0.5509], ["N", 0.667, 0.6648, 0.5502], ["N", 0.8348, 0.9988, 0.5498], ["N", 0.6663, 0.1656, 0.5505], ["N", 0.8308, 0.4989, 0.5509], ["N", 0.0014, 0.8341, 0.5513], ["N", 0.9984, 0.3308, 0.5504], ["Ga", 0.1666, 0.6679, 0.5115], ["Ga", 0.3333, 0.9992, 0.5118], ["Ga", 0.1675, 0.1666, 0.5107], ["Ga", 0.3346, 0.5004, 0.5108], ["Ga", 0.4995, 0.8334, 0.5111], ["Ga", 0.5013, 0.3337, 0.5118], ["Ga", 0.6669, 0.6658, 0.5113], ["Ga", 0.8337, 0.0, 0.5108], ["Ga", 0.6661, 0.167, 0.5115], ["Ga", 0.8318, 0.4995, 0.5117], ["Ga", 0.0003, 0.8326, 0.5118], ["Ga", 0.9994, 0.3328, 0.511], ["N", 0.0, 0.5, 0.4983], ["N", 0.1667, 0.8333, 0.4983], ["N", 0.0, 0.0, 0.4983], ["N", 0.1667, 0.3333, 0.4983], ["N", 0.3333, 0.6667, 0.4983], ["N", 0.3333, 0.1667, 0.4983], ["N", 0.5, 0.5, 0.4983], ["N", 0.6667, 0.8333, 0.4983], ["N", 0.5, 0.0, 0.4983], ["N", 0.6667, 0.3333, 0.4983], ["N", 0.8333, 0.6667, 0.4983], ["N", 0.8333, 0.1667, 0.4983], ["Ga", 0.0, 0.5, 0.459], ["Ga", 0.1667, 0.8333, 0.459], ["Ga", 0.0, 0.0, 0.459], ["Ga", 0.1667, 0.3333, 0.459], ["Ga", 0.3333, 0.6667, 0.459], ["Ga", 0.3333, 0.1667, 0.459], ["Ga", 0.5, 0.5, 0.459], ["Ga", 0.6667, 0.8333, 0.459], ["Ga", 0.5, 0.0, 0.459], ["Ga", 0.6667, 0.3333, 0.459], ["Ga", 0.8333, 0.6667, 0.459], ["Ga", 0.8333, 0.1667, 0.459], ["N", 0.1667, 0.6667, 0.4461], ["N", 0.3333, 1.0, 0.4461], ["N", 0.1667, 0.1667, 0.4461], ["N", 0.3333, 0.5, 0.4461], ["N", 0.5, 0.8333, 0.4461], ["N", 0.5, 0.3333, 0.4461], ["N", 0.6667, 0.6667, 0.4461], ["N", 0.8333, 1.0, 0.4461], ["N", 0.6667, 0.1667, 0.4461], ["N", 0.8333, 0.5, 0.4461], ["N", 0.0, 0.8333, 0.4461], ["N", 1.0, 0.3333, 0.4461], ["Ga", 0.1667, 0.6667, 0.4069], ["Ga", 0.3333, 1.0, 0.4069], ["Ga", 0.1667, 0.1667, 0.4069], ["Ga", 0.3333, 0.5, 0.4069], ["Ga", 0.5, 0.8333, 0.4069], ["Ga", 0.5, 0.3333, 0.4069], ["Ga", 0.6667, 0.6667, 0.4069], ["Ga", 0.8333, 1.0, 0.4069], ["Ga", 0.6667, 0.1667, 0.4069], ["Ga", 0.8333, 0.5, 0.4069], ["Ga", 0.0, 0.8333, 0.4069], ["Ga", 1.0, 0.3333, 0.4069], ["N", 0.0, 0.5, 0.394], ["N", 0.1667, 0.8333, 0.394], ["N", 0.0, 0.0, 0.394], ["N", 0.1667, 0.3333, 0.394], ["N", 0.3333, 0.6667, 0.394], ["N", 0.3333, 0.1667, 0.394], ["N", 0.5, 0.5, 0.394], ["N", 0.6667, 0.8333, 0.394], ["N", 0.5, 0.0, 0.394], ["N", 0.6667, 0.3333, 0.394], ["N", 0.8333, 0.6667, 0.394], ["N", 0.8333, 0.1667, 0.394], ["Ga", 0.0, 0.5, 0.3547], ["Ga", 0.1667, 0.8333, 0.3547], ["Ga", 0.0, 0.0, 0.3547], ["Ga", 0.1667, 0.3333, 0.3547], ["Ga", 0.3333, 0.6667, 0.3547], ["Ga", 0.3333, 0.1667, 0.3547], ["Ga", 0.5, 0.5, 0.3547], ["Ga", 0.6667, 0.8333, 0.3547], ["Ga", 0.5, 0.0, 0.3547], ["Ga", 0.6667, 0.3333, 0.3547], ["Ga", 0.8333, 0.6667, 0.3547], ["Ga", 0.8333, 0.1667, 0.3547], ["N", 0.1667, 0.6667, 0.3419], ["N", 0.3333, 1.0, 0.3419], ["N", 0.1667, 0.1667, 0.3419], ["N", 0.3333, 0.5, 0.3419], ["N", 0.5, 0.8333, 0.3419], ["N", 0.5, 0.3333, 0.3419], ["N", 0.6667, 0.6667, 0.3419], ["N", 0.8333, 1.0, 0.3419], ["N", 0.6667, 0.1667, 0.3419], ["N", 0.8333, 0.5, 0.3419], ["N", 0.0, 0.8333, 0.3419], ["N", 1.0, 0.3333, 0.3419], ["H", 0.3333, 1.0, 0.3214], ["H", 0.1667, 0.1667, 0.3214], ["H", 0.3333, 0.5, 0.3214], ["H", 0.5, 0.8333, 0.3214], ["H", 0.6667, 0.6667, 0.3214], ["H", 0.6667, 0.1667, 0.3214], ["H", 0.8333, 0.5, 0.3214], ["H", 0.0, 0.8333, 0.3214], ["H", 1.0, 0.3333, 0.3214], ["Ga", 0.0026, 0.5056, 0.0015], ["Ga", 0.1704, 0.8371, 0.0004], ["Ga", 0.0017, 0.9973, 0.0008], ["Ga", 0.1674, 0.3343, 0.0013], ["Ga", 0.3382, 0.6737, 0.998], ["Ga", 0.3398, 0.1699, 0.0025], ["Ga", 0.4997, 0.5025, 0.9985], ["Ga", 0.6709, 0.8381, 0.9987], ["Ga", 0.5012, 0.0028, 0.0007], ["Ga", 0.67, 0.3348, 0.002], ["Ga", 0.8313, 0.6668, 0.9999], ["Ga", 0.8363, 0.1703, 0.9988], ["N", 0.1713, 0.6711, 0.0128], ["N", 0.3353, 0.0009, 0.0139], ["N", 0.1682, 0.1671, 0.0129], ["N", 0.3337, 0.5036, 0.0124], ["N", 0.5041, 0.8366, 0.0123], ["N", 0.5044, 0.3393, 0.0135], ["N", 0.6665, 0.6699, 0.0122], ["N", 0.8365, 0.0024, 0.0123], ["N", 0.669, 0.1672, 0.0133], ["N", 0.8357, 0.5036, 0.0134], ["N", 0.0003, 0.831, 0.0129], ["N", 0.0017, 0.3371, 0.013], ["Ga", 0.1681, 0.6674, 0.052], ["Ga", 0.3337, 0.9997, 0.0527], ["Ga", 0.1665, 0.1667, 0.0523], ["Ga", 0.334, 0.5012, 0.0517], ["Ga", 0.5006, 0.8332, 0.0517], ["Ga", 0.5009, 0.335, 0.0524], ["Ga", 0.6664, 0.6671, 0.0516], ["Ga", 0.8332, 0.0001, 0.0517], ["Ga", 0.6672, 0.1664, 0.0522], ["Ga", 0.8339, 0.5009, 0.0525], ["Ga", 1.0, 0.8327, 0.0521], ["Ga", 0.9998, 0.3334, 0.0522], ["N", 0.0, 0.5, 0.065], ["N", 0.1667, 0.8333, 0.065], ["N", 0.0, 0.0, 0.065], ["N", 0.1667, 0.3333, 0.065], ["N", 0.3333, 0.6667, 0.065], ["N", 0.3333, 0.1667, 0.065], ["N", 0.5, 0.5, 0.065], ["N", 0.6667, 0.8333, 0.065], ["N", 0.5, 0.0, 0.065], ["N", 0.6667, 0.3333, 0.065], ["N", 0.8333, 0.6667, 0.065], ["N", 0.8333, 0.1667, 0.065], ["Ga", 0.0, 0.5, 0.1043], ["Ga", 0.1667, 0.8333, 0.1043], ["Ga", 0.0, 0.0, 0.1043], ["Ga", 0.1667, 0.3333, 0.1043], ["Ga", 0.3333, 0.6667, 0.1043], ["Ga", 0.3333, 0.1667, 0.1043], ["Ga", 0.5, 0.5, 0.1043], ["Ga", 0.6667, 0.8333, 0.1043], ["Ga", 0.5, 0.0, 0.1043], ["Ga", 0.6667, 0.3333, 0.1043], ["Ga", 0.8333, 0.6667, 0.1043], ["Ga", 0.8333, 0.1667, 0.1043], ["N", 0.1667, 0.6667, 0.1171], ["N", 0.3333, 1.0, 0.1171], ["N", 0.1667, 0.1667, 0.1171], ["N", 0.3333, 0.5, 0.1171], ["N", 0.5, 0.8333, 0.1171], ["N", 0.5, 0.3333, 0.1171], ["N", 0.6667, 0.6667, 0.1171], ["N", 0.8333, 1.0, 0.1171], ["N", 0.6667, 0.1667, 0.1171], ["N", 0.8333, 0.5, 0.1171], ["N", 0.0, 0.8333, 0.1171], ["N", 1.0, 0.3333, 0.1171], ["Ga", 0.1667, 0.6667, 0.1564], ["Ga", 0.3333, 1.0, 0.1564], ["Ga", 0.1667, 0.1667, 0.1564], ["Ga", 0.3333, 0.5, 0.1564], ["Ga", 0.5, 0.8333, 0.1564], ["Ga", 0.5, 0.3333, 0.1564], ["Ga", 0.6667, 0.6667, 0.1564], ["Ga", 0.8333, 1.0, 0.1564], ["Ga", 0.6667, 0.1667, 0.1564], ["Ga", 0.8333, 0.5, 0.1564], ["Ga", 0.0, 0.8333, 0.1564], ["Ga", 1.0, 0.3333, 0.1564], ["N", 0.0, 0.5, 0.1693], ["N", 0.1667, 0.8333, 0.1693], ["N", 0.0, 0.0, 0.1693], ["N", 0.1667, 0.3333, 0.1693], ["N", 0.3333, 0.6667, 0.1693], ["N", 0.3333, 0.1667, 0.1693], ["N", 0.5, 0.5, 0.1693], ["N", 0.6667, 0.8333, 0.1693], ["N", 0.5, 0.0, 0.1693], ["N", 0.6667, 0.3333, 0.1693], ["N", 0.8333, 0.6667, 0.1693], ["N", 0.8333, 0.1667, 0.1693], ["Ga", 0.0, 0.5, 0.2086], ["Ga", 0.1667, 0.8333, 0.2086], ["Ga", 0.0, 0.0, 0.2086], ["Ga", 0.1667, 0.3333, 0.2086], ["Ga", 0.3333, 0.6667, 0.2086], ["Ga", 0.3333, 0.1667, 0.2086], ["Ga", 0.5, 0.5, 0.2086], ["Ga", 0.6667, 0.8333, 0.2086], ["Ga", 0.5, 0.0, 0.2086], ["Ga", 0.6667, 0.3333, 0.2086], ["Ga", 0.8333, 0.6667, 0.2086], ["Ga", 0.8333, 0.1667, 0.2086], ["N", 0.1667, 0.6667, 0.2214], ["N", 0.3333, 1.0, 0.2214], ["N", 0.1667, 0.1667, 0.2214], ["N", 0.3333, 0.5, 0.2214], ["N", 0.5, 0.8333, 0.2214], ["N", 0.5, 0.3333, 0.2214], ["N", 0.6667, 0.6667, 0.2214], ["N", 0.8333, 1.0, 0.2214], ["N", 0.6667, 0.1667, 0.2214], ["N", 0.8333, 0.5, 0.2214], ["N", 0.0, 0.8333, 0.2214], ["N", 1.0, 0.3333, 0.2214], ["H", 0.3333, 1.0, 0.2419], ["H", 0.1667, 0.1667, 0.2419], ["H", 0.3333, 0.5, 0.2419], ["H", 0.5, 0.8333, 0.2419], ["H", 0.6667, 0.6667, 0.2419], ["H", 0.6667, 0.1667, 0.2419], ["H", 0.8333, 0.5, 0.2419], ["H", 0.0, 0.8333, 0.2419], ["H", 1.0, 0.3333, 0.2419], ["O", 0.5479, 0.2963, 0.7072], ["Zn", 0.3964, 0.2896, 0.8961], ["O", 0.3256, 0.9097, 0.7742], ["Zn", 0.9098, 0.1325, 0.6652], ["O", 0.3144, 0.6473, 0.6012], ["Zn", 0.3434, 0.5379, 0.7227], ["O", 0.654, 0.8691, 0.7298], ["O", 0.1723, 0.3365, 0.5985], ["O", 0.3537, 0.1713, 0.9656], ["Zn", 0.6596, 0.788, 0.815], ["Zn", 0.6762, 0.4895, 0.7077], ["O", 0.483, 0.7371, 0.8014], ["N", 0.4253, 0.3865, 0.8633], ["Zn", 0.1003, 0.1261, 0.8912], ["O", 0.0116, 0.0213, 0.6], ["Zn", 0.3675, 0.7317, 0.8312], ["O", 0.1755, 0.8485, 0.9627], ["N", 0.1683, 0.8426, 0.6067], ["O", 0.1134, 0.5955, 0.8761], ["Zn", 0.9591, 0.8773, 0.8525], ["O", 0.9133, 0.8928, 0.7204], ["O", 0.4975, 0.0066, 0.963], ["O", 0.4171, 0.2004, 0.7623], ["Zn", 0.002, 0.1853, 0.6144], ["O", 0.0706, 0.8867, 0.6662], ["O", 0.8744, 0.3905, 0.9093], ["O", 0.4945, 0.4965, 0.7701], ["O", 0.6357, 0.7155, 0.9029], ["Zn", 0.6683, 0.4941, 0.6112], ["Zn", 0.5107, 0.3493, 0.7873], ["Zn", 0.6687, 0.0209, 0.9475], ["Zn", 0.2427, 0.9687, 0.8412], ["O", 0.0071, 0.9868, 0.9632], ["Zn", 0.1579, 0.8843, 0.8963], ["N", 0.7143, 0.6423, 0.6835], ["Zn", 0.8954, 0.1404, 0.8406], ["Zn", 0.501, 0.1521, 0.6144], ["N", 0.0227, 0.4169, 0.7112], ["N", 0.6785, 0.4256, 0.8098], ["O", 0.6282, 0.2381, 0.8606], ["Zn", 0.3336, 0.8315, 0.6082], ["N", 0.4779, 0.9963, 0.7191], ["Zn", 0.1215, 0.5579, 0.7411], ["N", 0.5087, 0.9894, 0.6029], ["O", 0.7133, 0.0706, 0.6711], ["Zn", 0.8415, 0.8431, 0.612], ["Zn", 0.7802, 0.197, 0.7843], ["Zn", 0.4496, 0.1076, 0.6883], ["N", 0.1353, 0.0024, 0.8679], ["N", 0.5017, 0.5006, 0.603], ["O", 0.7764, 0.5841, 0.7437], ["Zn", 0.1403, 0.4775, 0.6171], ["Zn", 0.0072, 0.683, 0.9465], ["O", 0.3691, 0.6347, 0.8658], ["Zn", 0.7936, 0.4704, 0.7755], ["Y", 0.5353, 0.0194, 0.8747], ["O", 0.367, 0.157, 0.8204], ["Zn", 0.0551, 0.2596, 0.7241], ["Zn", 0.342, 0.3434, 0.6162], ["Zn", 0.5466, 0.1482, 0.745], ["Zn", 0.8587, 0.3483, 0.7288], ["O", 0.9952, 0.4986, 0.5995], ["N", 0.9798, 0.3129, 0.6417], ["Zn", 0.7465, 0.5886, 0.8331], ["O", 0.849, 0.9388, 0.6465], ["N", 0.4944, 0.5003, 0.9601], ["O", 0.6665, 0.8314, 0.5987], ["Zn", 0.0838, 0.0061, 0.6978], ["Zn", 0.3491, 0.5323, 0.7818], ["O", 0.0544, 0.8936, 0.7693], ["Zn", 0.2382, 0.0342, 0.7603], ["Y", 0.2216, 0.2386, 0.8376], ["O", 0.2479, 0.0541, 0.719], ["Zn", 0.5196, 0.1766, 0.9457], ["Zn", 0.1881, 0.0218, 0.9479], ["N", 0.6711, 0.3249, 0.6057], ["O", 0.7719, 0.8317, 0.7804], ["O", 0.34, 0.1694, 0.6003], ["Zn", 0.9941, 0.1472, 0.9503], ["Zn", 0.1778, 0.5079, 0.9538], ["Zn", 0.9574, 0.762, 0.7365], ["Zn", 0.6207, 0.9809, 0.7015], ["O", 0.7314, 0.2932, 0.7549], ["O", 0.01, 0.5191, 0.9632], ["O", 0.046, 0.1577, 0.6914], ["Zn", 0.6858, 0.3148, 0.8964], ["N", 0.8949, 0.2761, 0.8151], ["Zn", 0.6484, 0.4799, 0.9488], ["Zn", 0.9538, 0.8986, 0.8002], ["Zn", 0.0264, 0.4232, 0.6724], ["N", 0.1087, 0.7286, 0.7299], ["N", 0.7654, 0.7641, 0.8426], ["Zn", 0.2825, 0.8899, 0.7228], ["Zn", 0.8496, 0.3443, 0.9482], ["O", 0.1612, 0.3288, 0.9627], ["Y", 0.8319, 0.82, 0.9313], ["Zn", 0.0397, 0.2129, 0.7892], ["Y", 0.6635, 0.9762, 0.6295], ["O", 0.3646, 0.0335, 0.6544], ["Zn", 0.0942, 0.6605, 0.6955], ["O", 0.5958, 0.0495, 0.7827], ["O", 0.0157, 0.0774, 0.817], ["Y", 0.1753, 0.0379, 0.6294], ["Zn", 0.4458, 0.042, 0.8038], ["Zn", 0.0613, 0.4459, 0.805], ["N", 0.7382, 0.0265, 0.8648], ["N", 0.977, 0.7481, 0.9122], ["Zn", 0.3804, 0.2624, 0.7269], ["Zn", 0.7204, 0.7749, 0.7085], ["O", 0.3643, 0.5296, 0.6836], ["Y", 0.8662, 0.1816, 0.8973], ["O", 0.9408, 0.1633, 0.7564], ["Zn", 0.3382, 0.8428, 0.9423], ["N", 0.0702, 0.2616, 0.8685], ["O", 0.6731, 0.8451, 0.9601], ["O", 0.1762, 0.6337, 0.8174], ["O", 0.2616, 0.3363, 0.722], ["N", 0.3122, 0.6254, 0.7521], ["Zn", 0.0486, 0.6464, 0.843], ["N", 0.8433, 0.1759, 0.9608], ["Y", 0.4874, 0.8484, 0.7607], ["Zn", 0.3245, 0.656, 0.6621], ["O", 0.5533, 0.326, 0.9189], ["Zn", 0.7868, 0.3504, 0.8328], ["N", 0.1484, 0.641, 0.661], ["O", 0.9909, 0.5172, 0.7737], ["Zn", 0.5064, 0.5731, 0.8776], ["Zn", 0.9422, 0.5796, 0.8936], ["O", 0.8579, 0.5284, 0.8554], ["Zn", 0.5515, 0.6221, 0.6674], ["Zn", 0.7114, 0.8486, 0.8728], ["N", 0.8328, 0.6706, 0.6041], ["O", 0.2488, 0.243, 0.6479], ["Zn", 0.8713, 0.7918, 0.6643], ["O", 0.3912, 0.9218, 0.8383], ["O", 0.8208, 0.1445, 0.6001], ["O", 0.2099, 0.3733, 0.8037], ["N", 0.3395, 0.8982, 0.9047], ["Zn", 0.218, 0.838, 0.6542], ["Zn", 0.6722, 0.6467, 0.7658], ["O", 0.6496, 0.113, 0.9133], ["Zn", 0.2406, 0.3174, 0.6807], ["O", 0.5097, 0.7506, 0.6483], ["Y", 0.1241, 0.7418, 0.7838], ["Zn", 0.1666, 0.4579, 0.868], ["Zn", 0.2982, 0.7315, 0.8879], ["Zn", 0.4959, 0.6629, 0.6119], ["Zn", 0.3343, 0.3279, 0.949], ["Zn", 0.0002, 0.6694, 0.611], ["O", 0.0595, 0.809, 0.8224], ["O", 0.2404, 0.1823, 0.9203], ["O", 0.8232, 0.6585, 0.9622], ["O", 0.6832, 0.3379, 0.9648], ["Zn", 0.5011, 0.6692, 0.948], ["N", 0.3397, 0.6826, 0.959], ["Zn", 0.5265, 0.3175, 0.8415], ["Zn", 0.8349, 0.3231, 0.6181], ["Zn", 0.8467, 0.966, 0.7493], ["O", 0.9288, 0.0402, 0.9147]]}, "structure_after_r2scan": {"lattice_angstrom": [[9.567, 5.524, 0.0], [-9.567, 5.524, 0.0], [0.0, 0.0, 49.812]], "sites_fractional": [["Ga", 0.9969, 0.4985, 0.5619], ["Ga", 0.1657, 0.8372, 0.5657], ["Ga", 0.0022, 0.0024, 0.5624], ["Ga", 0.1671, 0.3327, 0.5612], ["Ga", 0.3272, 0.6612, 0.5624], ["Ga", 0.335, 0.1658, 0.5627], ["Ga", 0.4989, 0.4977, 0.5644], ["Ga", 0.6645, 0.8311, 0.5616], ["Ga", 0.5012, 0.9972, 0.5647], ["Ga", 0.6678, 0.3302, 0.5658], ["Ga", 0.8316, 0.6667, 0.5648], ["Ga", 0.8278, 0.1606, 0.5628], ["N", 0.1642, 0.6681, 0.5507], ["N", 0.3334, 0.998, 0.5508], ["N", 0.1687, 0.1665, 0.5498], ["N", 0.3337, 0.4994, 0.5499], ["N", 0.4958, 0.8288, 0.5503], ["N", 0.5023, 0.3328, 0.551], ["N", 0.6654, 0.6642, 0.5503], ["N", 0.8333, 0.9979, 0.5499], ["N", 0.6645, 0.1646, 0.5505], ["N", 0.8302, 0.499, 0.5508], ["N", 0.9994, 0.8335, 0.551], ["N", 0.9968, 0.33, 0.5503], ["Ga", 0.1665, 0.6678, 0.5114], ["Ga", 0.3332, 0.9992, 0.5117], ["Ga", 0.1673, 0.1664, 0.5108], ["Ga", 0.3344, 0.5005, 0.5109], ["Ga", 0.4993, 0.8333, 0.5112], ["Ga", 0.5011, 0.3336, 0.5118], ["Ga", 0.6667, 0.6658, 0.5114], ["Ga", 0.8336, 0.9999, 0.5109], ["Ga", 0.6659, 0.1668, 0.5115], ["Ga", 0.8319, 0.4997, 0.5116], ["Ga", 0.0001, 0.8328, 0.5117], ["Ga", 0.9992, 0.3328, 0.5111], ["N", 0.0, 0.5, 0.4983], ["N", 0.1667, 0.8333, 0.4983], ["N", 0.0, 0.0, 0.4983], ["N", 0.1667, 0.3333, 0.4983], ["N", 0.3333, 0.6667, 0.4983], ["N", 0.3333, 0.1667, 0.4983], ["N", 0.5, 0.5, 0.4983], ["N", 0.6667, 0.8333, 0.4983], ["N", 0.5, 0.0, 0.4983], ["N", 0.6667, 0.3333, 0.4983], ["N", 0.8333, 0.6667, 0.4983], ["N", 0.8333, 0.1667, 0.4983], ["Ga", 0.0, 0.5, 0.459], ["Ga", 0.1667, 0.8333, 0.459], ["Ga", 0.0, 0.0, 0.459], ["Ga", 0.1667, 0.3333, 0.459], ["Ga", 0.3333, 0.6667, 0.459], ["Ga", 0.3333, 0.1667, 0.459], ["Ga", 0.5, 0.5, 0.459], ["Ga", 0.6667, 0.8333, 0.459], ["Ga", 0.5, 0.0, 0.459], ["Ga", 0.6667, 0.3333, 0.459], ["Ga", 0.8333, 0.6667, 0.459], ["Ga", 0.8333, 0.1667, 0.459], ["N", 0.1667, 0.6667, 0.4461], ["N", 0.3333, 1.0, 0.4461], ["N", 0.1667, 0.1667, 0.4461], ["N", 0.3333, 0.5, 0.4461], ["N", 0.5, 0.8333, 0.4461], ["N", 0.5, 0.3333, 0.4461], ["N", 0.6667, 0.6667, 0.4461], ["N", 0.8333, 1.0, 0.4461], ["N", 0.6667, 0.1667, 0.4461], ["N", 0.8333, 0.5, 0.4461], ["N", 0.0, 0.8333, 0.4461], ["N", 1.0, 0.3333, 0.4461], ["Ga", 0.1667, 0.6667, 0.4069], ["Ga", 0.3333, 1.0, 0.4069], ["Ga", 0.1667, 0.1667, 0.4069], ["Ga", 0.3333, 0.5, 0.4069], ["Ga", 0.5, 0.8333, 0.4069], ["Ga", 0.5, 0.3333, 0.4069], ["Ga", 0.6667, 0.6667, 0.4069], ["Ga", 0.8333, 1.0, 0.4069], ["Ga", 0.6667, 0.1667, 0.4069], ["Ga", 0.8333, 0.5, 0.4069], ["Ga", 0.0, 0.8333, 0.4069], ["Ga", 1.0, 0.3333, 0.4069], ["N", 0.0, 0.5, 0.394], ["N", 0.1667, 0.8333, 0.394], ["N", 0.0, 0.0, 0.394], ["N", 0.1667, 0.3333, 0.394], ["N", 0.3333, 0.6667, 0.394], ["N", 0.3333, 0.1667, 0.394], ["N", 0.5, 0.5, 0.394], ["N", 0.6667, 0.8333, 0.394], ["N", 0.5, 0.0, 0.394], ["N", 0.6667, 0.3333, 0.394], ["N", 0.8333, 0.6667, 0.394], ["N", 0.8333, 0.1667, 0.394], ["Ga", 0.0, 0.5, 0.3547], ["Ga", 0.1667, 0.8333, 0.3547], ["Ga", 0.0, 0.0, 0.3547], ["Ga", 0.1667, 0.3333, 0.3547], ["Ga", 0.3333, 0.6667, 0.3547], ["Ga", 0.3333, 0.1667, 0.3547], ["Ga", 0.5, 0.5, 0.3547], ["Ga", 0.6667, 0.8333, 0.3547], ["Ga", 0.5, 0.0, 0.3547], ["Ga", 0.6667, 0.3333, 0.3547], ["Ga", 0.8333, 0.6667, 0.3547], ["Ga", 0.8333, 0.1667, 0.3547], ["N", 0.1667, 0.6667, 0.3419], ["N", 0.3333, 1.0, 0.3419], ["N", 0.1667, 0.1667, 0.3419], ["N", 0.3333, 0.5, 0.3419], ["N", 0.5, 0.8333, 0.3419], ["N", 0.5, 0.3333, 0.3419], ["N", 0.6667, 0.6667, 0.3419], ["N", 0.8333, 1.0, 0.3419], ["N", 0.6667, 0.1667, 0.3419], ["N", 0.8333, 0.5, 0.3419], ["N", 0.0, 0.8333, 0.3419], ["N", 1.0, 0.3333, 0.3419], ["H", 0.3333, 1.0, 0.3214], ["H", 0.1667, 0.1667, 0.3214], ["H", 0.3333, 0.5, 0.3214], ["H", 0.5, 0.8333, 0.3214], ["H", 0.6667, 0.6667, 0.3214], ["H", 0.6667, 0.1667, 0.3214], ["H", 0.8333, 0.5, 0.3214], ["H", 0.0, 0.8333, 0.3214], ["H", 1.0, 0.3333, 0.3214], ["Ga", 0.0019, 0.505, 0.0012], ["Ga", 0.1692, 0.8361, 0.0002], ["Ga", 0.0006, 0.9961, 0.0007], ["Ga", 0.1664, 0.3335, 0.0011], ["Ga", 0.338, 0.6727, 0.9974], ["Ga", 0.3391, 0.1689, 0.0022], ["Ga", 0.4986, 0.5021, 0.9982], ["Ga", 0.6695, 0.8369, 0.9986], ["Ga", 0.4998, 0.0016, 0.0006], ["Ga", 0.6689, 0.3338, 0.0018], ["Ga", 0.8302, 0.6656, 0.0], ["Ga", 0.8352, 0.1692, 0.9986], ["N", 0.1712, 0.6705, 0.0125], ["N", 0.334, 0.0001, 0.0138], ["N", 0.1677, 0.1665, 0.0128], ["N", 0.3328, 0.5029, 0.0122], ["N", 0.5029, 0.8355, 0.0121], ["N", 0.5036, 0.3386, 0.0134], ["N", 0.6655, 0.6691, 0.0122], ["N", 0.8356, 0.0016, 0.0123], ["N", 0.668, 0.1663, 0.0132], ["N", 0.835, 0.5026, 0.0134], ["N", 0.9995, 0.8301, 0.013], ["N", 0.0008, 0.3364, 0.0129], ["Ga", 0.1682, 0.6674, 0.0518], ["Ga", 0.3335, 0.9996, 0.0526], ["Ga", 0.1666, 0.1667, 0.0523], ["Ga", 0.3338, 0.5012, 0.0516], ["Ga", 0.5003, 0.8331, 0.0516], ["Ga", 0.5008, 0.335, 0.0523], ["Ga", 0.6661, 0.667, 0.0516], ["Ga", 0.833, 0.0, 0.0517], ["Ga", 0.667, 0.1663, 0.0522], ["Ga", 0.8338, 0.5008, 0.0524], ["Ga", 0.9998, 0.8325, 0.0522], ["Ga", 0.9997, 0.3334, 0.0521], ["N", 0.0, 0.5, 0.065], ["N", 0.1667, 0.8333, 0.065], ["N", 0.0, 0.0, 0.065], ["N", 0.1667, 0.3333, 0.065], ["N", 0.3333, 0.6667, 0.065], ["N", 0.3333, 0.1667, 0.065], ["N", 0.5, 0.5, 0.065], ["N", 0.6667, 0.8333, 0.065], ["N", 0.5, 0.0, 0.065], ["N", 0.6667, 0.3333, 0.065], ["N", 0.8333, 0.6667, 0.065], ["N", 0.8333, 0.1667, 0.065], ["Ga", 0.0, 0.5, 0.1043], ["Ga", 0.1667, 0.8333, 0.1043], ["Ga", 0.0, 0.0, 0.1043], ["Ga", 0.1667, 0.3333, 0.1043], ["Ga", 0.3333, 0.6667, 0.1043], ["Ga", 0.3333, 0.1667, 0.1043], ["Ga", 0.5, 0.5, 0.1043], ["Ga", 0.6667, 0.8333, 0.1043], ["Ga", 0.5, 0.0, 0.1043], ["Ga", 0.6667, 0.3333, 0.1043], ["Ga", 0.8333, 0.6667, 0.1043], ["Ga", 0.8333, 0.1667, 0.1043], ["N", 0.1667, 0.6667, 0.1171], ["N", 0.3333, 1.0, 0.1171], ["N", 0.1667, 0.1667, 0.1171], ["N", 0.3333, 0.5, 0.1171], ["N", 0.5, 0.8333, 0.1171], ["N", 0.5, 0.3333, 0.1171], ["N", 0.6667, 0.6667, 0.1171], ["N", 0.8333, 1.0, 0.1171], ["N", 0.6667, 0.1667, 0.1171], ["N", 0.8333, 0.5, 0.1171], ["N", 0.0, 0.8333, 0.1171], ["N", 1.0, 0.3333, 0.1171], ["Ga", 0.1667, 0.6667, 0.1564], ["Ga", 0.3333, 1.0, 0.1564], ["Ga", 0.1667, 0.1667, 0.1564], ["Ga", 0.3333, 0.5, 0.1564], ["Ga", 0.5, 0.8333, 0.1564], ["Ga", 0.5, 0.3333, 0.1564], ["Ga", 0.6667, 0.6667, 0.1564], ["Ga", 0.8333, 1.0, 0.1564], ["Ga", 0.6667, 0.1667, 0.1564], ["Ga", 0.8333, 0.5, 0.1564], ["Ga", 0.0, 0.8333, 0.1564], ["Ga", 1.0, 0.3333, 0.1564], ["N", 0.0, 0.5, 0.1693], ["N", 0.1667, 0.8333, 0.1693], ["N", 0.0, 0.0, 0.1693], ["N", 0.1667, 0.3333, 0.1693], ["N", 0.3333, 0.6667, 0.1693], ["N", 0.3333, 0.1667, 0.1693], ["N", 0.5, 0.5, 0.1693], ["N", 0.6667, 0.8333, 0.1693], ["N", 0.5, 0.0, 0.1693], ["N", 0.6667, 0.3333, 0.1693], ["N", 0.8333, 0.6667, 0.1693], ["N", 0.8333, 0.1667, 0.1693], ["Ga", 0.0, 0.5, 0.2086], ["Ga", 0.1667, 0.8333, 0.2086], ["Ga", 0.0, 0.0, 0.2086], ["Ga", 0.1667, 0.3333, 0.2086], ["Ga", 0.3333, 0.6667, 0.2086], ["Ga", 0.3333, 0.1667, 0.2086], ["Ga", 0.5, 0.5, 0.2086], ["Ga", 0.6667, 0.8333, 0.2086], ["Ga", 0.5, 0.0, 0.2086], ["Ga", 0.6667, 0.3333, 0.2086], ["Ga", 0.8333, 0.6667, 0.2086], ["Ga", 0.8333, 0.1667, 0.2086], ["N", 0.1667, 0.6667, 0.2214], ["N", 0.3333, 1.0, 0.2214], ["N", 0.1667, 0.1667, 0.2214], ["N", 0.3333, 0.5, 0.2214], ["N", 0.5, 0.8333, 0.2214], ["N", 0.5, 0.3333, 0.2214], ["N", 0.6667, 0.6667, 0.2214], ["N", 0.8333, 1.0, 0.2214], ["N", 0.6667, 0.1667, 0.2214], ["N", 0.8333, 0.5, 0.2214], ["N", 0.0, 0.8333, 0.2214], ["N", 1.0, 0.3333, 0.2214], ["H", 0.3333, 1.0, 0.2419], ["H", 0.1667, 0.1667, 0.2419], ["H", 0.3333, 0.5, 0.2419], ["H", 0.5, 0.8333, 0.2419], ["H", 0.6667, 0.6667, 0.2419], ["H", 0.6667, 0.1667, 0.2419], ["H", 0.8333, 0.5, 0.2419], ["H", 0.0, 0.8333, 0.2419], ["H", 1.0, 0.3333, 0.2419], ["O", 0.5333, 0.2934, 0.7075], ["Zn", 0.3906, 0.2871, 0.8963], ["O", 0.3147, 0.9005, 0.7749], ["Zn", 0.9023, 0.1256, 0.665], ["O", 0.3106, 0.6469, 0.6012], ["Zn", 0.3302, 0.5337, 0.7221], ["O", 0.645, 0.8662, 0.7308], ["O", 0.1691, 0.3328, 0.5984], ["O", 0.3526, 0.1691, 0.9652], ["Zn", 0.6494, 0.7824, 0.8166], ["Zn", 0.6623, 0.4853, 0.7085], ["O", 0.4736, 0.7311, 0.8024], ["N", 0.4144, 0.381, 0.8631], ["Zn", 0.0925, 0.1224, 0.8916], ["O", 0.0084, 0.0183, 0.6003], ["Zn", 0.357, 0.724, 0.8321], ["O", 0.1718, 0.846, 0.9626], ["N", 0.1639, 0.8431, 0.6053], ["O", 0.106, 0.5904, 0.8773], ["Zn", 0.9457, 0.8673, 0.8542], ["O", 0.9025, 0.8863, 0.7213], ["O", 0.494, 0.0036, 0.9631], ["O", 0.4049, 0.1927, 0.7631], ["Zn", 0.9989, 0.1813, 0.6146], ["O", 0.0607, 0.8841, 0.6667], ["O", 0.8677, 0.3833, 0.9093], ["O", 0.4831, 0.4878, 0.7721], ["O", 0.6184, 0.7069, 0.905], ["Zn", 0.6661, 0.4942, 0.6116], ["Zn", 0.4969, 0.338, 0.7887], ["Zn", 0.6642, 0.017, 0.9479], ["Zn", 0.2315, 0.961, 0.8416], ["O", 0.0046, 0.9841, 0.9632], ["Zn", 0.1502, 0.8827, 0.8967], ["N", 0.703, 0.6375, 0.684], ["Zn", 0.8845, 0.1308, 0.8411], ["Zn", 0.5017, 0.154, 0.6134], ["N", 0.0112, 0.4123, 0.7113], ["N", 0.6691, 0.4182, 0.8103], ["O", 0.6172, 0.231, 0.8608], ["Zn", 0.3276, 0.832, 0.6097], ["N", 0.466, 0.9899, 0.7194], ["Zn", 0.1075, 0.5473, 0.7427], ["N", 0.5043, 0.9878, 0.6028], ["O", 0.7064, 0.0668, 0.6713], ["Zn", 0.838, 0.8407, 0.6127], ["Zn", 0.7704, 0.1907, 0.7838], ["Zn", 0.4367, 0.1053, 0.6897], ["N", 0.1256, 0.9989, 0.8678], ["N", 0.4977, 0.4983, 0.6031], ["O", 0.7637, 0.5779, 0.7447], ["Zn", 0.138, 0.4737, 0.6167], ["Zn", 0.0037, 0.6814, 0.9464], ["O", 0.3596, 0.6287, 0.8668], ["Zn", 0.781, 0.4617, 0.7757], ["Y", 0.5256, 0.0144, 0.875], ["O", 0.3565, 0.1497, 0.8206], ["Zn", 0.044, 0.2529, 0.7243], ["Zn", 0.3386, 0.3401, 0.6167], ["Zn", 0.533, 0.1365, 0.7464], ["Zn", 0.8441, 0.3397, 0.7279], ["O", 0.9938, 0.4972, 0.5994], ["N", 0.9778, 0.3088, 0.6415], ["Zn", 0.7359, 0.5787, 0.8347], ["O", 0.8376, 0.9323, 0.647], ["N", 0.492, 0.499, 0.9598], ["O", 0.6627, 0.8288, 0.5989], ["Zn", 0.0731, 0.0004, 0.6986], ["Zn", 0.3361, 0.5238, 0.7822], ["O", 0.0434, 0.8847, 0.7704], ["Zn", 0.2269, 0.0249, 0.761], ["Y", 0.2102, 0.231, 0.8379], ["O", 0.2364, 0.0484, 0.7201], ["Zn", 0.5185, 0.1739, 0.9451], ["Zn", 0.1864, 0.0203, 0.9478], ["N", 0.6715, 0.3258, 0.6052], ["O", 0.7616, 0.8236, 0.7819], ["O", 0.3373, 0.1673, 0.6002], ["Zn", 0.9918, 0.1446, 0.9505], ["Zn", 0.1761, 0.5061, 0.9536], ["Zn", 0.9466, 0.7549, 0.737], ["Zn", 0.6115, 0.9797, 0.7018], ["O", 0.7198, 0.2861, 0.7546], ["O", 0.0085, 0.5175, 0.9629], ["O", 0.0367, 0.1524, 0.6917], ["Zn", 0.6805, 0.312, 0.8961], ["N", 0.8831, 0.2652, 0.8152], ["Zn", 0.6452, 0.477, 0.9488], ["Zn", 0.9442, 0.8897, 0.8014], ["Zn", 0.0188, 0.4141, 0.6725], ["N", 0.0968, 0.7195, 0.7309], ["N", 0.7519, 0.7536, 0.8445], ["Zn", 0.2707, 0.8809, 0.7234], ["Zn", 0.8476, 0.3426, 0.9484], ["O", 0.1589, 0.3269, 0.9624], ["Y", 0.8293, 0.8185, 0.9325], ["Zn", 0.0251, 0.2047, 0.79], ["Y", 0.6573, 0.9733, 0.6295], ["O", 0.3532, 0.026, 0.656], ["Zn", 0.081, 0.6451, 0.6968], ["O", 0.5842, 0.0449, 0.7824], ["O", 0.0035, 0.0695, 0.8175], ["Y", 0.1736, 0.0317, 0.6293], ["Zn", 0.4348, 0.0325, 0.8044], ["Zn", 0.0501, 0.4382, 0.8065], ["N", 0.7271, 0.0177, 0.8653], ["N", 0.9681, 0.7439, 0.9119], ["Zn", 0.3687, 0.2584, 0.7285], ["Zn", 0.7097, 0.7711, 0.7091], ["O", 0.3514, 0.5249, 0.6834], ["Y", 0.8566, 0.1738, 0.8979], ["O", 0.9285, 0.1565, 0.7567], ["Zn", 0.3348, 0.8407, 0.9423], ["N", 0.059, 0.2548, 0.8687], ["O", 0.6717, 0.8439, 0.9603], ["O", 0.1654, 0.6261, 0.8184], ["O", 0.2508, 0.3322, 0.7224], ["N", 0.3014, 0.6185, 0.7524], ["Zn", 0.0394, 0.6398, 0.8443], ["N", 0.8403, 0.1729, 0.9605], ["Y", 0.4778, 0.8392, 0.7614], ["Zn", 0.3146, 0.6548, 0.6619], ["O", 0.5497, 0.3257, 0.9185], ["Zn", 0.7754, 0.3405, 0.833], ["N", 0.1355, 0.6355, 0.6614], ["O", 0.979, 0.5093, 0.7749], ["Zn", 0.4954, 0.5661, 0.8782], ["Zn", 0.9334, 0.5728, 0.8945], ["O", 0.8483, 0.5174, 0.8562], ["Zn", 0.5406, 0.6186, 0.6678], ["Zn", 0.6966, 0.8391, 0.8746], ["N", 0.8314, 0.6699, 0.604], ["O", 0.2442, 0.2382, 0.6481], ["Zn", 0.8618, 0.7872, 0.665], ["O", 0.3806, 0.9154, 0.8387], ["O", 0.8175, 0.1427, 0.6], ["O", 0.1969, 0.3656, 0.804], ["N", 0.332, 0.8968, 0.9047], ["Zn", 0.2099, 0.8344, 0.6584], ["Zn", 0.6607, 0.6382, 0.7676], ["O", 0.6396, 0.1086, 0.9137], ["Zn", 0.2321, 0.3103, 0.681], ["O", 0.5002, 0.7472, 0.6485], ["Y", 0.1135, 0.7342, 0.7849], ["Zn", 0.1561, 0.4513, 0.8692], ["Zn", 0.2898, 0.726, 0.8891], ["Zn", 0.4915, 0.6606, 0.6122], ["Zn", 0.3325, 0.3257, 0.949], ["Zn", 0.9993, 0.6682, 0.6118], ["O", 0.0461, 0.8001, 0.8236], ["O", 0.2349, 0.1789, 0.9203], ["O", 0.8208, 0.6559, 0.9625], ["O", 0.6802, 0.3352, 0.9646], ["Zn", 0.5016, 0.6677, 0.9457], ["N", 0.3396, 0.6801, 0.9581], ["Zn", 0.5161, 0.311, 0.842], ["Zn", 0.834, 0.3214, 0.618], ["Zn", 0.8356, 0.9578, 0.7505], ["O", 0.9224, 0.035, 0.915]]}, "definitions": "The barrier for holes is the channel's valence edge less the insulator's, and that for electrons is the insulator's conduction edge less the channel's. By our own rule, the glass's valence edge passes over one filled level for every 20 anions, which in oxides usually puts it 0.2 to 0.7 eV under the highest, and with nitrogen can put it further. Its conduction edge passes over up to as many empty levels that are spread over fewer than ten atoms.", "run_times": ["r²SCAN and HSE06 on the channel's crystal (4 atoms): 11 s on 16 vCPUs (Intel Xeon).", "melt, quench and vibrations of the glass with PET-MAD, 6 runs (134 atoms): 2,686 to 6,058 s each on 4 vCPUs (AMD EPYC).", "r²SCAN relaxation of the glass in the DFT code, 6 runs (134 atoms): 223 to 582 s each on 16 vCPUs (Intel Xeon).", "levels of the glass in the DFT code, once with HSE06 and twice with dielectric-dependent PBE0, 6 runs (134 atoms): 601 to 1,921 s each on 16 vCPUs (AMD EPYC, Intel Xeon).", "melt and quench of the insulator on the channel with PET-MAD, 10 runs (327 atoms): 1,466 to 2,146 s each on 16 vCPUs (AMD EPYC).", "r²SCAN relaxation of the stack in the DFT code, 10 runs (417 atoms): 477 to 1,390 s each on 16 vCPUs (AMD EPYC, Intel Xeon)."]}